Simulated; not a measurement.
{"formula": "Ce2SeCl2F2", "space_group": "R-3m", "property": "electric field gradients and quadrupole couplings", "method": {"name": "r²SCAN+rVV10", "program": "dft", "known_error": "In our tests on 74 crystals, none a known magnet or with a U, 83 quadrupole couplings lay typically 10% from the measured ones, but small ones can be far off, and in four salts with nearly degenerate d orbitals Fe's Mössbauer splittings were mostly 1.6 to 3 times too large."}, "notes": ["The gradients are for atoms at rest. Vzz is the tensor's principal value of largest size. A coupling is the size of eQVzz/h, for the isotope's tabulated quadrupole moment Q (Stone, IAEA, INDC(NDS)-0833, 2021).", "Spin–orbit coupling is left out, which can move the gradients at and beside Ce. In our tests it moved some heavy elements' by next to nothing, and Bi's in Bi₂Se₃ by over half.", "The gradients are those of the magnetic state, whose order, uneven filling of the orbitals or slight distortion can give a site a gradient or an asymmetry that the structure's symmetry forbids. Where it makes a site's atoms differ, the largest is given. An NQR line leaves out the hyperfine field of that order, which would split it.", "The remaining notes are on the crystal's structure and ground state.", "r²SCAN leaves the 4f electron of trivalent Ce at the Fermi level, which can make an insulator a metal. A partly filled 4f shell has several states in r²SCAN, and a calculation can end in one that is up to 0.1 eV per atom above the lowest.", "r²SCAN+rVV10 can choose the wrong magnetic order, or give one to a crystal that really has none."], "caution": "The crystal's structure or ground state is in some doubt; see the notes after the results.", "structure": {"cell": {"a": 4.145, "c": 31.083}, "sites": [["Ce", "6c", 0, 0, 0.2671], ["Se", "3a", 0, 0, 0], ["Cl", "6c", 0, 0, 0.1219], ["F", "6c", 0, 0, 0.4]], "relaxed_in": "r²SCAN+rVV10", "starting_structure": "a calculated one, made by putting other elements into a structure from the Materials Project or the Crystallography Open Database and relaxing it with the learned potential PET-OMat"}, "values": {"sites": {"Ce": {"Vzz_1e21_V_per_m2": null}, "Se": {"Vzz_1e21_V_per_m2": 1.95, "asymmetry": 0.0}, "Cl": {"Vzz_1e21_V_per_m2": 0.39, "asymmetry": 0.3, "Vzz_axis": "at 48° to its shortest bond (to F)", "isotope": "35Cl", "quadrupole_coupling_size_MHz": 0.767, "highest_NQR_line_MHz": 0.389}, "F": {"Vzz_1e21_V_per_m2": -4.86, "asymmetry": 0.01}}}, "ground_state": {"method": "r²SCAN+rVV10", "program": "dft", "energy_above_hull_meV_per_atom": 20, "magnetic_order": "antiferromagnetic", "kind_of_order_is_decided_in_this_method": false}, "notes_on_the_results": {"notes": ["In 10²¹ V/m², Vzz comes out as +14.4 (asymmetry 0.00) at Ce. That isn't given as a value, since the f shell may be partly filled, and this calculation can't be relied on for which of its orbitals are filled.", "By Löwdin's projections, Cl's p orbital along the axis of Vzz holds 1.81 electrons, and the two across it 1.81 each on average. These counts move charge from anions to cations, so they compare only between sites with like neighbours, and to about 0.03 electron. In our tests an imbalance of under 0.2 electron followed the gradient poorly.", "The remaining notes are on the crystal's structure and ground state.", "The magnetic order is undecided, since the states that were compared may fill their orbitals differently.", "Beside the open 4f shell of trivalent Ce, the gap in r²SCAN+rVV10 usually opens at the 4f levels, and one of this size was typically a third of HSE06's in our tests."]}, "run_times": {"this_property": ["r²SCAN+rVV10 single point with electric field gradients (28 atoms, 72 k-points, spin-polarised): 4.9 min on 16 vCPUs (Intel Xeon).", "r²SCAN+rVV10 single point (28 atoms, 72 k-points, spin-polarised): 3.4 min on 16 vCPUs (Intel Xeon).", "Together these used 2.2 vCPU-hours."]}}